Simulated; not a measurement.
{"formula": "Zn4Si2O7(OH)2·H2O", "space_group": "Imm2", "property": "relaxed structure and ground state", "method": {"name": "r²SCANh", "program": "dft", "in_general": "The crystal is relaxed with density functional theory in a plane-wave PAW code, using r²SCANh, a hybrid of r²SCAN with a tenth of exact exchange, with spin. DFT starts from a learned potential's guess (PET-MAD or PET-OMat) where that lies near the starting structure, and from the starting structure too where the guess goes far. A few collinear magnetic orders are tried wherever a moment survives, and the relaxation keeps the starting symmetry unless such an order lowers it. All this is at 0 K, for perfectly ordered crystals, without zero-point energy, spin–orbit coupling, a Hubbard U or long-range dispersion forces. Here r²SCAN relaxes each crystal first and searches its magnetic orders. r²SCANh then relaxes it again on a coarser k-mesh, and its energy is corrected to the usual mesh by the change that r²SCAN shows between the two. That leaves an error of about 2 meV per atom in an insulator, and up to 20 in a metal. Where both functionals give a crystal no moments and a gap of over 0.15 eV, and r²SCAN shows that the coarser mesh displaces its structure, that is corrected in the same way."}, "notes": ["Its formula, as written here, counts as 2 formula units."], "structure": {"cell": {"a": 8.412, "b": 10.698, "c": 5.083}, "sites": [["Zn", "8e", 0.2027, 0.1625, 0], ["H", "4c", 0.3775, 0, 0.1733], ["H", "4c", 0.4111, 0, 0.6484], ["Si", "4d", 0, 0.1465, 0.5071], ["O", "2a", 0, 0, 0.5933], ["O", "2b", 0, 0.5, 0.0278], ["O", "4c", 0.3035, 0, 0.0285], ["O", "4d", 0, 0.1649, 0.1915], ["O", "8e", 0.1597, 0.2061, 0.6344]], "relaxed_in": "r²SCANh", "starting_structure": "a measured one from the Crystallography Open Database", "before_relaxation": {"space_group": "Imm2", "cell": {"a": 8.367, "b": 10.73, "c": 5.115}, "sites": [["Zn", "8e", 0.2047, 0.1613, 0], ["H", "4c", 0.374, 0, 0.1904], ["H", "4c", 0.4256, 0, 0.6432], ["Si", "4d", 0, 0.1465, 0.5076], ["O", "2a", 0, 0, 0.5912], ["O", "2b", 0, 0.5, 0.0195], ["O", "4c", 0.305, 0, 0.041], ["O", "4d", 0, 0.1669, 0.1938], ["O", "8e", 0.1602, 0.2055, 0.6362]]}}, "values": {"volume_Å3_per_atom": 11.43, "density_g_per_cm3": 3.5, "formation_energy_eV_per_atom": -1.914, "band_gap_eV": 4.85, "least_direct_gap_eV": 5.06, "magnetic_order": "none"}, "measured": ["Measured at an unlisted temperature: a = 8.367 Å, b = 10.730 Å and c = 5.115 Å (Zeitschrift für Kristallographie, 1977; COD 9008269). The relaxed volume is 0.4% smaller. In the measured cell, the relaxed fractional coordinates put every atom but H within 0.06 Å of its measured place, and every H within 0.13 Å. A measured place of H is often rough, above all where it was found with X-rays, which hardly see H and put it too near the atom that it is bonded to."], "notes_on_the_results": {"notes": ["Relaxed Zn₄Si₂O₇(OH)₂·H₂O (its formula unit is taken as Zn₂H₂SiO₅): space group Imm2, 20 atoms in the primitive cell, 11.43 Å³ per atom, 3.50 g/cm³", "Neighbours: Zn has 4 O (2 at 1.94, 1 at 1.95 and 1 at 1.96 Å) [ZnO₄ tetrahedron]. H1 and H2 have 1 O at 0.96 to 0.97 Å, and face 1 O at 2.08 to 2.13 Å (O–H···O 154 to 170°). Si has 4 O (3 at 1.62 and 1 at 1.63 Å) [SiO₄ tetrahedron, angles 106 to 113°]. O1 has 2 Si at 1.63 Å (149° apart). O2 has 2 H at 0.97 Å (101° apart). O3 has 1 H at 0.96 Å and 2 Zn at 1.94 Å (Zn–O–Zn 127°). O4 and O5 have 1 Si at 1.62 Å and 2 Zn at 1.94 to 1.96 Å. The shortest Zn–Si distance is 3.04 Å, Si–Si 3.13 Å and Zn–Zn 3.25 Å.", "Formation energy: −1.914 eV per atom, from hcp Zn (space group P6_3/mmc), H₂ molecules, Si (space group Fd-3m) and O₂ molecules.", "Magnetism: no moments.", "r²SCAN had relaxed the crystal to 11.49 Å³ per atom.", "Band gap (r²SCANh): 4.85 eV, indirect, from a point near k = (0, 0.86, 0.4) to Γ. The least direct gap is 5.06 eV, at Γ. On this structure r²SCAN's gap is 3.87 eV, and its least direct gap is 4.06 eV. Here k is in the reciprocal axes of the conventional cell."]}, "run_times": {"this_calculation": ["r²SCAN single point, 3 runs (20 atoms): from 9 s (3×3×3 k-mesh) to 45 s (45 k-points, spin-polarised) on 4 vCPUs (Intel Xeon), summing to 92 s.", "r²SCAN relaxation (20 atoms, 45 k-points, 8 steps): 1.9 min on 4 vCPUs (Intel Xeon).", "r²SCAN relaxation (20 atoms, 192 k-points, 2 steps): 13 s on 16 vCPUs (AMD EPYC).", "r²SCANh relaxation (20 atoms, 3×3×3 k-mesh, 6 steps): 2.0 min on 16 vCPUs (AMD EPYC).", "r²SCAN single point with band energies (20 atoms, 45 k-points, bands at 55 k-points): 8 s on 16 vCPUs (AMD EPYC).", "r²SCAN single point with band energies, 2 runs (20 atoms, 45 k-points): 14 s (bands at 24 k-points) and 15 s (bands at 15 k-points) on 4 vCPUs (AMD EPYC).", "r²SCANh single point with band energies (20 atoms, 32 k-points, bands at 2 k-points): 30 s on 16 vCPUs (AMD EPYC).", "Together these used 61 vCPU-minutes."]}}